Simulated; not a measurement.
{"formula": "Ca2AgSn5", "space_group": "I-42m", "property": "plasma frequency and Fermi velocity", "method": {"name": "r²SCAN", "program": "The DFT code and BoltzTraP2 26.3.1", "known_error": "In our tests on 28 metals, its plasma frequencies missed the measured ones by 13% in the median and were mostly too high, most of all in the magnets Fe and FeSn, at 1.7 and 2.6 times the measured."}, "notes": ["BoltzTraP2 interpolated the bands from 1166 irreducible k-points. The sums over the Fermi surface are at 300 K, without spin–orbit coupling. The plasma frequency is Drude's, unscreened. All electrons are taken to have one mean free path λ, which isn't calculated. Correlations that make electrons heavier are left out.", "The remaining notes are on the crystal's structure and ground state.", "r²SCAN puts grey tin, the reference for Sn, about 0.1 eV per atom too far below white tin, the metal (against the real difference in Mehl et al., arXiv:2010.07168). So a metal's formation energy can be about 0.1 eV too high for each Sn atom, as our fit to measured intermetallics also finds, with a wide scatter. That changes its energy above the hull only where elemental Sn is a competing phase."], "structure": {"cell": {"a": 6.849, "c": 8.907}, "sites": [["Ca", "4c", 0, 0.5, 0], ["Ag", "2a", 0, 0, 0], ["Sn", "2b", 0, 0, 0.5], ["Sn", "8i", 0.1989, 0.1989, 0.2448]], "relaxed_in": "r²SCAN", "starting_structure": "a calculated one from the Alexandria database"}, "values": {"plasma_frequency_eV": 4.53, "rms_fermi_velocity_1e5_m_per_s": 7.06, "resistivity_times_mean_free_path_1e-16_ohm_m2": 18.8, "lowest_plasma_frequency_eV": 3.43, "highest_plasma_frequency_eV": 4.99, "resistivity_times_mean_free_path_along_best_axis_1e-16_ohm_m2": 16.5, "resistivity_times_mean_free_path_along_worst_axis_1e-16_ohm_m2": 25.6}, "ground_state": {"method": "r²SCAN", "program": "dft", "energy_above_hull_meV_per_atom": 87, "magnetic_order": "none"}, "notes_on_the_results": {"notes": ["The plasma frequency is 4.99 eV in the ab plane and 3.43 along c, with a root mean square of 4.53. On their own k-mesh, these sums have 0.41 states per eV and atom at the Fermi level.", "The resistivity times λ is 16.5 × 10⁻¹⁶ Ω m² in the ab plane and 25.6 along c, with a harmonic mean of 18.8.", "The remaining notes are on the crystal's structure and ground state.", "The crystal's relaxation began in space group Fmm2 with 8 atoms in the primitive cell, and ended within 0.03 Å of the higher symmetry of space group I-42m."]}, "run_times": {"this_property": ["r²SCAN single point with band energies (8 atoms, 6×6×6 k-mesh, bands at 64 k-points): 50 s on 4 vCPUs (Intel Xeon).", "r²SCAN single point with band energies, 6 runs (8 atoms, 6×6×6 k-mesh): from 31 s (bands at 171 k-points) to 54 s (bands at 320 k-points) on 16 vCPUs, summing to 3.8 min.", "BoltzTraP2, band interpolation and Boltzmann transport, 4 runs (8 atoms): from 6 s (3 bands, 64 irreducible k-points) to 22 s (5 bands, 1,166 irreducible k-points) on 4 vCPUs (AMD EPYC), summing to 46 s.", "Together these used 67 vCPU-minutes."]}}